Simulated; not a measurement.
{"formula": "Cs2LiTiF6", "space_group": "C2/m", "property": "effective masses", "method": {"name": "r²SCAN+U without spin–orbit coupling or phonons, as the bare bands' conductivity masses, averaged over each edge's carriers at 300 K", "program": "The DFT code and BoltzTraP2 26.3.1"}, "notes": ["A carrier's mass is the harmonic mean over directions.", "The distance to the next band is the least at one k-point, among the states within 0.1 eV of the edge.", "A density-of-states mass is that of one band with both spins which would hold as many carriers.", "The moments are held in their order, which a real crystal may have lost at 300 K. Another order, even of nearly the same energy, can halve or double a heavy mass.", "Values are capped at 50 mₑ. A heavier mass is only rough, and the interpolation's noise can make it far too light.", "These masses can depend strongly on the U, and with the same U two codes differed by a quarter in one of our tests. Real carriers in such a crystal may hop as small polarons, which are left out.", "Coordinates of k are in the reciprocal axes of the conventional cell.", "The remaining notes are on the crystal's structure and ground state.", "In our tests on five chlorides and bromides, the gap in r²SCAN with a U was up to 1.5 eV too narrow. We have tested no fluoride, whose gap may be several eV too narrow.", "r²SCAN+U can choose the wrong magnetic order, or give one to a crystal that really has none.", "A U can give moments to a compound with one d electron that really has none, as it does the metal SrVO₃, and VO₂, whose ions really pair.", "With a U, an order of the d orbitals can distort a crystal far more than it really does."], "caution": "Some of these results are doubtful; see the notes after them.", "structure": {"cell": {"a": 10.854, "b": 6.277, "c": 5.151, "beta": 91.26}, "sites": [["Cs", "4i", 0.3312, 0, 0.7818], ["Li", "2a", 0, 0, 0], ["Ti", "2c", 0, 0, 0.5], ["F", "4i", 0.1402, 0, 0.2535], ["F", "8j", 0.0694, 0.2162, 0.7364]], "relaxed_in": "r²SCAN+U (U = 1.4 eV on Ti)", "starting_structure": "a calculated one, made by putting other elements into a structure from the Materials Project or the Crystallography Open Database and relaxing it with the learned potential PET-OMat"}, "values": {"electron_mass_mₑ": "over 50", "electron_masses_by_direction_mₑ": {"along b": "over 50", "along c": "over 50", "normal to the bc plane": "over 50"}, "electron_density_of_states_mass_mₑ": 23, "effective_density_of_conduction_states_at_300_K_per_cm3": 2.7e+21, "conduction_bottom_at": "zone-boundary point k = (1, 0, −0.5)", "distance_to_the_next_conduction_band_of_its_spin_eV": 0.02, "distance_to_the_conduction_bottom_of_the_other_spin_eV": 0.64, "hole_mass_mₑ": "over 50", "hole_masses_by_direction_mₑ": {"at 3° from c": 46, "at 3° from the normal to the bc plane": "over 50", "along b": "over 50"}, "hole_density_of_states_mass_mₑ": 17, "effective_density_of_valence_states_at_300_K_per_cm3": 1.8e+21, "valence_top_at": "zone-boundary point k = (1, 0, −0.5)", "distance_to_the_next_valence_band_of_its_spin_eV": "over 3", "distance_to_the_valence_top_of_the_other_spin_eV": "over 3"}, "ground_state": {"method": "r²SCAN+U", "program": "dft", "energy_above_hull_meV_per_atom": 20, "magnetic_order": "ferromagnetic", "kind_of_order_is_decided_in_this_method": false}, "notes_on_the_results": {"notes": ["Electrons, whose edge lies at the zone-boundary point k = (1, 0, −0.5): 64 mₑ along b, 83 along c and 510 normal to the bc plane, with a harmonic mean of 100. Their density-of-states mass, that of one band with both spins which would hold as many carriers as all their valleys do, is 22.8 mₑ. At the edge's own wavevector, the next band of its spin lies 0.05 eV higher. Among the states within 0.1 eV of the edge, that vertical distance falls to about 0.02 eV. The other spin's edge lies about 0.64 eV higher.", "Holes, whose edge lies at the zone-boundary point k = (1, 0, −0.5): 46.3 mₑ at 3° from c, 67 at 3° from the normal to the bc plane and 200 along b, with a harmonic mean of 72. Their density-of-states mass, that of one band with both spins which would hold as many carriers as all their valleys do, is 17.4 mₑ. At the edge's own wavevector, the next band of its spin lies 4.65 eV lower. Among the states within 0.1 eV of the edge, that vertical distance falls to about 4.49 eV. The other spin's edge lies about 4.56 eV lower.", "The remaining notes are on the crystal's structure and ground state.", "The crystal's relaxation began in space group P-3m1 with 10 atoms in the primitive cell, and didn't keep that symmetry.", "The magnetic order is undecided, since the lowest states are too close to rank with confidence."], "on_the_method": {"known_error": "We have no test on magnets or on bands as narrow as its electrons' and holes', whose masses depend strongly on the functional and the U, and whose real carriers often hop as small polarons."}}, "run_times": {"this_property": ["r²SCAN+U single point with band energies, 4 runs (10 atoms, 216 k-points, spin-polarised): from 12 s to 33 s (both of those: bands at 320 k-points) on 16 vCPUs, summing to 81 s.", "BoltzTraP2, band interpolation and Boltzmann transport (10 atoms, 3 bands, 86 irreducible k-points): 4 s on 4 vCPUs (Intel Xeon).", "Together these used 22 vCPU-minutes."]}}